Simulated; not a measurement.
{"property": "adsorption energy", "adsorbate": "Mo(NMe2)4", "adsorbate_name": "tetrakis(dimethylamido)molybdenum", "adsorbate_formula": "C8H24MoN4", "surface": "bare θ-TaN(0001), ending in Ta", "series": ["Adsorption of compounds of Mo on bare θ-TaN(0001), ending in Ta, changing the ligands", "Adsorption of the compounds M(NMe2)4 on bare θ-TaN(0001), ending in Ta, changing the central atom M"], "definition": "The energy of the slab with one adsorbate, less those of the relaxed clean slab and the free adsorbate, so that a negative one means binding. It has no zero-point, thermal or spin–orbit term.", "method": "Plane-wave PAW DFT, with a dipole correction and Gaussian smearing of 0.2 eV, extrapolated to none. r²SCAN+rVV10 relaxed the slabs at a cutoff of 570 eV with a shifted 2×2 mesh, and their energies are single points with a shifted 3×3 mesh. rev-vdW-DF2 and vdW-DF2 each relaxed the lowest structure and its references again, with no search of its own (so a looser form may be lower in it) and with the slab scaled to its own lattice, at 510 eV (570 for vdW-DF2). The free adsorbate is in a box, at Γ with 0.01 eV of smearing, relaxed from a conformer that the learned potential OrbMol chose. The DFT code's cutoffs are the middle of a smooth edge, and its single points have its search for lower electronic states. The slab's runs have no spin, and that with the adsorbate was tested for a magnetic state.", "slab": "The slab was cut from the bulk crystal, with 7 atomic layers, and Ta outermost on both sides. The lowest 3 are held at the bulk's places. Its cell has 48 Ta and 36 N, and one adsorbate on one side, which is 1.12 per nm².", "search": "The learned potential PET-MAD with D3 and another learned potential proposed poses from 240 starts and 48 further moves. DFT took a few steps in 13 trials, and went on to relax 6. The search was for the whole molecule, and didn't look for its reactions, whose products may lie much lower. Starts were put in contact, so a barrier may lie between the gas and a structure here.", "known_errors": "Against 5 measured energies of small molecules on RuO₂, IrO₂ and TiN, r²SCAN+rVV10 failed our check. It missed them by 0.47 eV on average (41% of their mean), mostly binding too strongly. The other methods' errors in the energies were 31% in rev-vdW-DF2, 17% in vdW-DF2 and 36% in RPBE. None of those adsorbates had Mo. Against the RPA on its own structures, on Cu, Ru, Mo and TiN, r²SCAN+rVV10 bound molecules more strongly by 0.42 eV on average (44%, in 38 cases), and atoms and radicals by 0.45 eV (12%, in 17). rev-vdW-DF2 did so by 21% and 13%. In 70 random cases, two searches that were at least as thorough as this one differed by over 0.05 eV in five (by up to 1.2 eV, or about 50%), and in a sixth only one of them found a minimum with the molecule whole. So a lower structure is missed in a few per cent or more. In 25 cases, 1.3 to 2 times the area moved the energy by 0.02 eV on average (1%), and 0.19 at most. On ten metallic faces two more held layers moved CO's and O's energies by 0.06 eV on average (2%), and by 0.13 at most.", "notes": ["θ-TaN has the structure of WC, and isn't the usual hexagonal phase, ε. Barrier films are mostly cubic or amorphous.", "The energies here count from a higher, metastable form."], "doubts": ["Some of these results are doubtful; see the notes after them."], "adsorption_energy_eV": {"r²SCAN+rVV10": -4.69, "rev-vdW-DF2": -4.21, "vdW-DF2": null}, "why_null": {"vdW-DF2": "It didn't keep this form in that functional. It is split into C6H18MoN3 (bonded to the surface's Ta) and C2H6N (bonded to the surface's Ta). Within the adsorbate 1 Mo–N bond opened."}, "agreement": "The 2 functionals agree on the sign. They span 0.48 eV, or 10% of r²SCAN+rVV10's value.", "lower_product_from_another_start": {"about": "So in r²SCAN+rVV10 the whole adsorbate is at best metastable. The barrier to this wasn't calculated and may be high, and other products may lie lower.", "binding": "It is split into C6H18MoN3 (bonded to the surface's Ta) and C2H6N (bonded to the surface's Ta). Within the adsorbate 1 Mo–N bond opened.", "energy_from_the_same_zero_eV": {"r²SCAN+rVV10": -5.66, "rev-vdW-DF2": -5.06, "vdW-DF2": -3.51}}, "in_r²SCAN+rVV10": {"geometry": {"about": "A bond here is a distance within 0.4 Å of the sum of two covalent radii, or 0.3 Å with H.", "binding": "Its Mo is bonded to 2 Ta of the surface; 3 of its N are each bonded to 1 Ta of the surface; 1 of its H is bonded to 1 Ta of the surface; 1 of its C is bonded to 1 Ta of the surface.", "bonds_to_the_surface": {"adsorbate Mo (which had bonds to 4 N) to surface Ta (which had 3 N among its neighbours)": {"ang": [2.54, 2.88], "bond_index_ICOBI": [1.22, 0.42]}, "adsorbate N (which had bonds to 2 C and 1 Mo) to surface Ta (which had 3 N among its neighbours)": {"ang": [2.19, 2.21, 2.21], "bond_index_ICOBI": [0.56, 0.59, 0.58]}, "adsorbate H (which had bonds to 1 C) to surface Ta (which had 3 N among its neighbours)": {"ang": [2.13], "bond_index_ICOBI": [0.08]}, "adsorbate C (which had bonds to 3 H and 1 N) to surface Ta (which had 3 N among its neighbours)": {"ang": [2.64], "bond_index_ICOBI": [0.14]}}, "height_of_its_lowest_N_over_the_outermost_Ta_ang": 2.18, "its_most_changed_bonds_free_and_adsorbed_ang": {"Mo–N": [[1.94, 2.426], [1.94, 2.31], [1.94, 2.205], [1.94, 2.003]], "C–H": [[1.091, 1.126], [1.099, 1.085], [1.091, 1.105], [1.099, 1.087]], "C–N": [[1.453, 1.48], [1.453, 1.479], [1.453, 1.436], [1.453, 1.47]]}, "largest_move_in_the_slab_but_for_H_ang": {"Ta": 0.18}, "shortest_distance_to_its_periodic_images_ang": 2.06}, "parts_of_the_energy_eV": {"straining_the_slab": 0.67, "straining_the_adsorbate": 5.86, "between_its_periodic_images_without_the_slab": -0.08, "joining_the_two_in_those_shapes": -11.14}, "rVV10's_term_within_the_whole_eV": -1.53, "bader_charges_e": {"net_on_the_adsorbate's_atoms": -1.58, "at_its_closest_bonds_before_and_after": {"adsorbate Mo (which had bonds to 4 N)": [1.87, 0.88], "adsorbate N (which had bonds to 2 C and 1 Mo)": [-1.13, -1.22], "adsorbate H (which had bonds to 1 C)": [0.0, -0.04], "adsorbate C (which had bonds to 3 H and 1 N)": [0.37, 0.24]}}, "dipole_of_the_free_adsorbate_debye": 0.0, "work_function_clean_and_covered_eV": [5.23, 3.05], "d_band_centre_of_the_clean_site_from_the_fermi_level_eV": {"Ta": 1.42}, "other_relaxed_structures": [{"binding": "Its Mo is bonded to 1 Ta of the surface; 3 of its N are each bonded to 1 Ta of the surface.", "closest_bonds": ["adsorbate Mo (which had bonds to 4 N) to surface Ta (which had 3 N among its neighbours), 2.87 Å", "adsorbate N (which had bonds to 2 C and 1 Mo) to surface Ta (which had 3 N among its neighbours), 2.24 Å"], "energy_from_the_same_zero_eV": -4.63}], "structure": {"about": "In Å, from the slab's nearest atom, with z along the outward normal.", "cell_ang": [[10.15, 0.0, 0.0], [-5.075, 8.79, 0.0], [0.0, 0.0, 33.0]], "adsorbate": ["Mo 2.69 2.69 2.19", "C 1.11 5.41 2.71", "N 2.36 4.87 2.17", "C 3.41 5.59 2.92", "H 0.25 5.06 2.11", "H 1.13 6.50 2.70", "H 0.92 5.08 3.74", "H 3.46 5.24 3.96", "H 3.21 6.67 2.92", "H 4.38 5.44 2.45", "C 0.10 0.94 2.47", "N 0.29 2.38 2.26", "C -0.60 2.98 3.28", "H 0.88 0.35 1.91", "H -0.93 0.62 2.24", "H 0.29 0.63 3.50", "H -0.92 3.98 3.03", "H -1.51 2.37 3.36", "H -0.13 2.98 4.27", "C 5.41 1.33 2.77", "N 5.00 2.67 2.34", "C 5.73 3.56 3.27", "H 5.18 1.16 3.83", "H 4.87 0.53 2.23", "H 6.49 1.19 2.63", "H 5.24 3.58 4.26", "H 5.83 4.56 2.89", "H 6.74 3.17 3.41", "C 2.52 1.76 4.76", "N 2.71 1.15 3.46", "C 2.83 -0.28 3.58", "H 2.39 2.85 4.68", "H 3.39 1.59 5.42", "H 1.63 1.36 5.28", "H 3.68 -0.56 4.22", "H 2.99 -0.73 2.60", "H 1.93 -0.73 4.03"], "nearest_atoms_of_the_slab": ["Ta 0.00 0.00 0.00", "Ta 2.56 4.57 0.01", "Ta 5.09 3.00 0.16", "Ta 0.05 2.94 0.13", "Ta 0.00 5.93 -0.03", "Ta 5.09 0.05 -0.04", "Ta 2.60 1.52 -0.06", "Ta 5.12 5.94 -0.07", "Ta 2.57 -1.43 -0.04", "Ta 7.61 1.53 -0.06", "Ta 2.55 7.44 -0.08", "Ta 7.65 4.44 -0.04", "N 0.85 1.54 -1.48", "N 0.88 4.46 -1.48", "N 3.41 3.01 -1.46", "N 0.87 -1.40 -1.50", "N -1.67 0.06 -1.52"]}}, "as_the_other_functionals_relaxed_it": {"rev-vdW-DF2": {"lattice_longer_by_percent": 0.3, "bond_from_its_Mo_to_Ta_ang": 2.55}}, "orbital_levels_from_the_vacuum_eV": {"about": "An empty level within 1.2 eV of the vacuum is left out.", "r²SCAN+rVV10": {"free_adsorbate": {"highest_filled": -2.67}}}, "notes_on_the_results": {"doubts": ["In r²SCAN+rVV10, the DFT code gave the warning unconfirmed_nonmagnetic_state for the slab with the adsorbate.", "It counts as whole, but has 2 Mo–N bonds stretched by over 18%, and so has gone part of the way to a reaction."]}, "runs_below": "They are those on the slab with its adsorbate, and any that ran out of memory. The references' had like inputs, and are left out with their warnings. The first steps were stopped after six on purpose, which the DFT code can call a failure.", "run_times": ["run in the DFT code that needed more memory, 2 runs: 71 to 1,112 s each on 8 vCPUs (AMD EPYC).", "relaxations with a learned potential, and not DFT (121 atoms): 58 s on one shared H100.", "search for poses with the learned potential PET-MAD-S 1.6.0 and D3 (121 atoms): 1,720 s on 16 vCPUs (AMD EPYC).", "r²SCAN+rVV10 first steps from several poses in the DFT code, 4 runs (121 atoms): 663 to 2,188 s each on 8 vCPUs (AMD EPYC).", "r²SCAN+rVV10 relaxation, 6 runs (121 atoms): 465 to 3,075 s each on 8 vCPUs (AMD EPYC, Intel Xeon).", "run in the DFT code that needed more memory: 2,116 s on 16 vCPUs (Intel Xeon).", "r²SCAN+rVV10 single point (121 atoms): 10,484 s on 32 vCPUs (Intel Xeon).", "r²SCAN+rVV10 single point, 2 runs (121 atoms): 1,243 to 1,753 s each on 8 vCPUs (Intel Xeon).", "rev-vdW-DF2 relaxation, 2 runs (121 atoms): 546 to 2,214 s each on 8 vCPUs (Intel Xeon).", "rev-vdW-DF2 single point, 2 runs (121 atoms): 289 to 504 s each on 8 vCPUs (Intel Xeon).", "vdW-DF2 relaxation, 2 runs (121 atoms): 1,163 to 1,332 s each on 8 vCPUs (AMD EPYC, Intel Xeon).", "vdW-DF2 single point, 2 runs (121 atoms): 456 to 665 s each on 8 vCPUs (Intel Xeon)."]}